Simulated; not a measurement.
{"formula": "Re", "space_group": "P6_3/mmc", "property": "the elastic constants, and the bulk, shear and Young's moduli", "method": {"name": "small strains, starting from the crystal as relaxed in optB86b-vdW", "program": "VASP 6.6.1", "run_in": "optB86b-vdW", "as_run": ["VASP strained the relaxed crystal, in optB86b-vdW."], "in_general": "The cell is strained slightly along each independent direction, its atoms are relaxed, and the elastic constants are read from the stresses, in the ground state's own method and magnetic order. The moduli are Hill's means for a dense polycrystal at 0 K. They say how a perfect crystal gives at first, and nothing of when it yields or breaks. Our DFT code, VASP or ABINIT gives the forces and stresses, and our own scripts fit the constants to them. Outside our DFT code they also relax the atoms, and they correct VASP's stress for its cutoff."}, "notes": ["VASP strained the relaxed crystal, in optB86b-vdW."], "structure": {"cell": {"a": 2.765, "c": 4.461}, "sites": [["Re", "2c", "1/3", "2/3", 0.25]], "relaxed_in": "optB86b-vdW", "starting_structure": "a measured one from the Crystallography Open Database"}, "values": {"bulk_modulus_in_GPa": 379, "shear_modulus_in_GPa": 180, "Young's_modulus_in_GPa": 466}, "notes_on_the_results": {"notes": ["Elastic constants in GPa (atoms relaxed under strains of about 2%, x along a and y in the plane of a and b): C₁₁ = 632, C₁₂ = 278, C₁₃ = 226, C₃₃ = 690, C₄₄ = 161.", "A polycrystal, by Hill's mean: bulk modulus 379 GPa, shear modulus 180 GPa, Young's modulus 466 GPa, Poisson's ratio 0.30."]}, "run_times": {"this_calculation": ["The learned potential PET-OMat, finite-difference Hessian to precondition DFT's relaxation, 4 runs (2 atoms): 1 to 10 s each on 4 vCPUs (AMD EPYC), summing to 21 s.", "VASP, optB86b-vdW relaxation in a fixed cell for the elastic constants, 4 runs (2 atoms, 15,138 k-points): from 65 s (1 step) to 29 min (9 steps) on 16 vCPUs, summing to 53 min.", "Together these used 14 vCPU-hours."]}}